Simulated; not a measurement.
{"series": "recombinative desorption, as the reaction changes (crystal: InN; face: (10-10); cover of the other sites: none; site: two bonded surface atoms)", "what_changes": "the reaction", "about": "These values are gathered from the members' own records, and the series may have further members that aren't given here. A pair of members is compared in the methods that have both. The methods disagree on it if two put it in opposite orders, each by more than any stated margin, and it's otherwise too close to tell if one is within that margin. Signs are counted likewise. A percentage is null where the mean size is within the margin. Agreement between methods doesn't show that they're right.", "quantities": [{"quantity": "the barrier from the lowest earlier minimum on the surface to the saddle, in eV", "methods_and_checks": ["Plane-wave PAW DFT on slabs in the DFT code, with no zero-point terms. A learned potential proposed the structures, r²SCAN+rVV10 converged them, and any other method is a single point on those. This sort of step missed our check against measurements. Against 6 measured barriers to the desorption of H₂ from Si, Ge and diamond, and of HCl and HBr from Ge, with zero-point terms added and the lowest of our mechanisms for each, r²SCAN+rVV10 was off by 0.33 eV on average (15% of their mean size), and too high in 4. On the same structures the error was 0.34 eV (15%) in HSE06-D3(BJ), 0.43 eV (19%) in rev-vdW-DF2, 0.49 eV (21%) in RPBE. Of 8 differences over 0.3 eV between those cases, r²SCAN+rVV10 had the right sign in 8, and was off by 0.63 eV (39%) on average. Most of the references rest on desorption peaks with an assumed prefactor, and are uncertain by about 15%. The largest misses, on diamond, are each for one mechanism. RPBE has no dispersion term, so can put a state that dispersion binds, as it does a large adsorbed molecule, far too high. The methods' agreement is therefore also counted without it."], "members": [{"member": "CH₃* + H* → CH₄(g), at two bonded surface atoms (In–CH₃ and N–H)", "r²SCAN+rVV10": 2.36, "HSE06-D3(BJ)": 2.44, "rev-vdW-DF2": 2.29, "RPBE": 2.33}, {"member": "Cl* + H* → HCl(g), at two bonded surface atoms (In–Cl and N–H)", "note": "The path rises with no saddle."}, {"member": "C₂H₅* + H* → C₂H₆(g), at two bonded surface atoms (In–C₂H₅ and N–H)", "r²SCAN+rVV10": 2.38, "HSE06-D3(BJ)": 2.46, "rev-vdW-DF2": 2.31, "RPBE": 2.32}, {"member": "H* + H* → H₂(g), at two bonded surface atoms (In–H and N–H)", "r²SCAN+rVV10": 2.44, "HSE06-D3(BJ)": 2.53, "rev-vdW-DF2": 2.33, "RPBE": 2.35}], "agreement": {"margin": 0.03, "all methods but RPBE": {"on_each_member's_sign": {"agree": 3, "disagree": 0}, "on_each_pair's_order": {"agree": 1, "disagree": 0, "too_close_to_tell": 2}}, "all methods": {"on_each_member's_sign": {"agree": 3, "disagree": 0}, "on_each_pair's_order": {"agree": 0, "disagree": 0, "too_close_to_tell": 3}}, "HSE06-D3(BJ) against r²SCAN+rVV10": {"on_each_member's_sign": {"agree": 3, "disagree": 0}, "on_each_pair's_order": {"agree": 2, "disagree": 0, "too_close_to_tell": 1}, "mean_difference": 0.0833, "mean_absolute_difference_as_percent_of_the_mean_size": 3.5, "mean_absolute_difference_in_changes_between_members_as_percent_of_their_mean_size": 12.5}, "rev-vdW-DF2 against r²SCAN+rVV10": {"on_each_member's_sign": {"agree": 3, "disagree": 0}, "on_each_pair's_order": {"agree": 1, "disagree": 0, "too_close_to_tell": 2}, "mean_difference": -0.0833, "mean_absolute_difference_as_percent_of_the_mean_size": 3.5, "mean_absolute_difference_in_changes_between_members_as_percent_of_their_mean_size": 50.0}, "RPBE against r²SCAN+rVV10": {"on_each_member's_sign": {"agree": 3, "disagree": 0}, "on_each_pair's_order": {"agree": 0, "disagree": 0, "too_close_to_tell": 3}, "mean_difference": -0.06, "mean_absolute_difference_as_percent_of_the_mean_size": 2.5, "mean_absolute_difference_in_changes_between_members_as_percent_of_their_mean_size": 75.0}}}, {"quantity": "the largest rise on the whole way from the reactants to the products, any desorption included, in eV", "methods_and_checks": ["Plane-wave PAW DFT on slabs in the DFT code, with no zero-point terms. A learned potential proposed the structures, r²SCAN+rVV10 converged them, and any other method is a single point on those. This sort of step missed our check against measurements. Against 6 measured barriers to the desorption of H₂ from Si, Ge and diamond, and of HCl and HBr from Ge, with zero-point terms added and the lowest of our mechanisms for each, r²SCAN+rVV10 was off by 0.33 eV on average (15% of their mean size), and too high in 4. On the same structures the error was 0.34 eV (15%) in HSE06-D3(BJ), 0.43 eV (19%) in rev-vdW-DF2, 0.49 eV (21%) in RPBE. Of 8 differences over 0.3 eV between those cases, r²SCAN+rVV10 had the right sign in 8, and was off by 0.63 eV (39%) on average. Most of the references rest on desorption peaks with an assumed prefactor, and are uncertain by about 15%. The largest misses, on diamond, are each for one mechanism. RPBE has no dispersion term, so can put a state that dispersion binds, as it does a large adsorbed molecule, far too high. The methods' agreement is therefore also counted without it."], "members": [{"member": "CH₃* + H* → CH₄(g), at two bonded surface atoms (In–CH₃ and N–H)", "r²SCAN+rVV10": 2.36, "HSE06-D3(BJ)": 2.44, "rev-vdW-DF2": 2.29, "RPBE": 2.33}, {"member": "Cl* + H* → HCl(g), at two bonded surface atoms (In–Cl and N–H)", "note": "No saddle was found.", "r²SCAN+rVV10": 3.28, "HSE06-D3(BJ)": 3.4, "rev-vdW-DF2": 2.96, "RPBE": 2.67}, {"member": "C₂H₅* + H* → C₂H₆(g), at two bonded surface atoms (In–C₂H₅ and N–H)", "r²SCAN+rVV10": 2.38, "HSE06-D3(BJ)": 2.46, "rev-vdW-DF2": 2.31, "RPBE": 2.32}, {"member": "H* + H* → H₂(g), at two bonded surface atoms (In–H and N–H)", "r²SCAN+rVV10": 2.44, "HSE06-D3(BJ)": 2.53, "rev-vdW-DF2": 2.33, "RPBE": 2.35}], "agreement": {"margin": 0.03, "all methods but RPBE": {"on_each_member's_sign": {"agree": 4, "disagree": 0}, "on_each_pair's_order": {"agree": 4, "disagree": 0, "too_close_to_tell": 2}}, "all methods": {"on_each_member's_sign": {"agree": 4, "disagree": 0}, "on_each_pair's_order": {"agree": 3, "disagree": 0, "too_close_to_tell": 3}}, "HSE06-D3(BJ) against r²SCAN+rVV10": {"on_each_member's_sign": {"agree": 4, "disagree": 0}, "on_each_pair's_order": {"agree": 5, "disagree": 0, "too_close_to_tell": 1}, "mean_difference": 0.0925, "mean_absolute_difference_as_percent_of_the_mean_size": 3.5, "mean_absolute_difference_in_changes_between_members_as_percent_of_their_mean_size": 4.6}, "rev-vdW-DF2 against r²SCAN+rVV10": {"on_each_member's_sign": {"agree": 4, "disagree": 0}, "on_each_pair's_order": {"agree": 4, "disagree": 0, "too_close_to_tell": 2}, "mean_difference": -0.142, "mean_absolute_difference_as_percent_of_the_mean_size": 5.4, "mean_absolute_difference_in_changes_between_members_as_percent_of_their_mean_size": 28.0}, "RPBE against r²SCAN+rVV10": {"on_each_member's_sign": {"agree": 4, "disagree": 0}, "on_each_pair's_order": {"agree": 3, "disagree": 0, "too_close_to_tell": 3}, "mean_difference": -0.197, "mean_absolute_difference_as_percent_of_the_mean_size": 7.6, "mean_absolute_difference_in_changes_between_members_as_percent_of_their_mean_size": 62.8}}}, {"quantity": "the reaction energy, in eV", "methods_and_checks": ["Plane-wave PAW DFT on slabs in the DFT code, with no zero-point terms. A learned potential proposed the structures, r²SCAN+rVV10 converged them, and any other method is a single point on those. This sort of step missed our check against measurements. Against 6 measured barriers to the desorption of H₂ from Si, Ge and diamond, and of HCl and HBr from Ge, with zero-point terms added and the lowest of our mechanisms for each, r²SCAN+rVV10 was off by 0.33 eV on average (15% of their mean size), and too high in 4. On the same structures the error was 0.34 eV (15%) in HSE06-D3(BJ), 0.43 eV (19%) in rev-vdW-DF2, 0.49 eV (21%) in RPBE. Of 8 differences over 0.3 eV between those cases, r²SCAN+rVV10 had the right sign in 8, and was off by 0.63 eV (39%) on average. Most of the references rest on desorption peaks with an assumed prefactor, and are uncertain by about 15%. The largest misses, on diamond, are each for one mechanism. RPBE has no dispersion term, so can put a state that dispersion binds, as it does a large adsorbed molecule, far too high. The methods' agreement is therefore also counted without it."], "members": [{"member": "CH₃* + H* → CH₄(g), at two bonded surface atoms (In–CH₃ and N–H)", "r²SCAN+rVV10": 1.6, "HSE06-D3(BJ)": 1.72, "rev-vdW-DF2": 1.42, "RPBE": 1.11}, {"member": "Cl* + H* → HCl(g), at two bonded surface atoms (In–Cl and N–H)", "r²SCAN+rVV10": 3.28, "HSE06-D3(BJ)": 3.4, "rev-vdW-DF2": 2.96, "RPBE": 2.67}, {"member": "C₂H₅* + H* → C₂H₆(g), at two bonded surface atoms (In–C₂H₅ and N–H)", "r²SCAN+rVV10": 1.69, "HSE06-D3(BJ)": 1.81, "rev-vdW-DF2": 1.48, "RPBE": 0.96}, {"member": "H* + H* → H₂(g), at two bonded surface atoms (In–H and N–H)", "r²SCAN+rVV10": 1.98, "HSE06-D3(BJ)": 2.11, "rev-vdW-DF2": 1.76, "RPBE": 1.62}], "agreement": {"margin": 0.03, "all methods but RPBE": {"on_each_member's_sign": {"agree": 4, "disagree": 0}, "on_each_pair's_order": {"agree": 6, "disagree": 0}}, "all methods": {"on_each_member's_sign": {"agree": 4, "disagree": 0}, "on_each_pair's_order": {"agree": 5, "disagree": 1}}, "HSE06-D3(BJ) against r²SCAN+rVV10": {"on_each_member's_sign": {"agree": 4, "disagree": 0}, "on_each_pair's_order": {"agree": 6, "disagree": 0}, "mean_difference": 0.122, "mean_absolute_difference_as_percent_of_the_mean_size": 5.7, "mean_absolute_difference_in_changes_between_members_as_percent_of_their_mean_size": 0.6}, "rev-vdW-DF2 against r²SCAN+rVV10": {"on_each_member's_sign": {"agree": 4, "disagree": 0}, "on_each_pair's_order": {"agree": 6, "disagree": 0}, "mean_difference": -0.232, "mean_absolute_difference_as_percent_of_the_mean_size": 10.9, "mean_absolute_difference_in_changes_between_members_as_percent_of_their_mean_size": 8.1}, "RPBE against r²SCAN+rVV10": {"on_each_member's_sign": {"agree": 4, "disagree": 0}, "on_each_pair's_order": {"agree": 5, "disagree": 1}, "mean_difference": -0.547, "mean_absolute_difference_as_percent_of_the_mean_size": 25.6, "mean_absolute_difference_in_changes_between_members_as_percent_of_their_mean_size": 23.1}}}]}